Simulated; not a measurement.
{"formula": "Nb6WFe", "space_group": "I4/mmm", "property": "plasma frequency and Fermi velocity", "method": {"name": "r²SCAN", "program": "The DFT code and BoltzTraP2 26.3.1", "known_error": "In our tests on 28 metals, its plasma frequencies missed the measured ones by 13% in the median and were mostly too high, most of all in the magnets Fe and FeSn, at 1.7 and 2.6 times the measured."}, "notes": ["BoltzTraP2 interpolated the bands from 1245 irreducible k-points. The sums over the Fermi surface are at 300 K, without spin–orbit coupling. The plasma frequency is Drude's, unscreened. All electrons are taken to have one mean free path λ, which isn't calculated. Correlations that make electrons heavier are left out.", "These are the figures of the magnetic order that is given, and can change much with that order.", "The remaining notes are on the crystal's structure and ground state.", "r²SCAN puts the magnetic metals Cr, Fe and Co too low in energy beside many of their compounds, so one that has been made can seem unstable, most of all where that element is among its competing phases.", "r²SCAN can give a metal moments that are too large, or that the real one lacks, and can choose the wrong order."], "values": {"plasma_frequency_eV": 5.28, "rms_fermi_velocity_1e5_m_per_s": 5.0, "resistivity_times_mean_free_path_1e-16_ohm_m2": 9.54, "lowest_plasma_frequency_eV": 4.22, "highest_plasma_frequency_eV": 5.73, "resistivity_times_mean_free_path_along_best_axis_1e-16_ohm_m2": 8.16, "resistivity_times_mean_free_path_along_worst_axis_1e-16_ohm_m2": 14.4}, "structure": {"cell": {"a": 4.555, "c": 13.08}, "sites": [["Nb", "4e", 0, 0, 0.2481], ["Nb", "8g", 0, 0.5, 0.1201], ["W", "2a", 0, 0, 0], ["Fe", "2b", 0, 0, 0.5]], "relaxed_in": "r²SCAN", "starting_structure": "a calculated one from the Alexandria database"}, "ground_state": {"method": "r²SCAN", "program": "dft", "energy_above_hull_meV_per_atom": 56, "magnetic_order": "antiferromagnetic"}, "notes_on_the_results": {"notes": ["The plasma frequency is 5.73 eV in the ab plane and 4.22 along c, with a root mean square of 5.28. On their own k-mesh, these sums have 0.72 states per eV and atom at the Fermi level.", "The resistivity times λ is 8.16 × 10⁻¹⁶ Ω m² in the ab plane and 14.4 along c, with a harmonic mean of 9.54."]}, "run_times": {"this_property": ["r²SCAN single point with band energies, 12 runs (16 atoms, 392 k-points, spin-polarised): from 40 s (bands at 40 k-points) to 1.7 min (bands at 415 k-points) on 16 vCPUs (AMD EPYC), summing to 16 min.", "BoltzTraP2, band interpolation and Boltzmann transport, 5 runs (16 atoms): from 11 s (28 bands, 40 irreducible k-points) to 27 s (30 bands, 1,245 irreducible k-points) on 4 vCPUs (AMD EPYC), summing to 75 s.", "Together these used 4.2 vCPU-hours."]}}